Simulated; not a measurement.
{"conductor": "Ru (hcp)", "boundary": "(11-21)[1-100] symmetric tilt boundary", "disorientation_deg": 35, "guest": "N", "series": ["The resistance that guests add to the (11-21)[1-100] symmetric tilt boundary of Ru (hcp)", "The resistance that N adds to conductors' grain boundaries"], "method": "Landauer transmission at zero bias between two semi-infinite perfect crystals, from plane-wave PAW DFT in our DFT code, in r²SCAN, PBEsol and LAK (the meta-GGA of Lebeda, Aschebrock and Kümmel), all on one structure. The junction's potential comes from a slab of 78 atoms, with about 15 Å or more of each crystal, k-points that span 38 Å or more, a Gaussian smearing of 0.1 eV and no search for lower electronic states. Each crystal's potential comes from a bulk run of its own. The plane waves fade out smoothly around 510 eV in r²SCAN, 480 eV in PBEsol and 570 eV in LAK. The conductance per area, G, is averaged over the electrons' energies at 300 K, with the atoms at rest, and is summed over 668 inequivalent k-points in r²SCAN, which the program refined. With G₁ and G₂ the perfect crystals' ballistic conductances, the specific resistance is 1/G − (1/G₁ + 1/G₂)/2, a formula that takes the arriving electrons' directions to be randomised. 1 fΩ m² is 10⁻¹⁵ Ω m². Those sizes and methods are of the cell with 4.77 guests per nm². The clean boundary has the same cutoffs, in its own repeat.", "structure_found_by": "The clean boundary is flat, ordered and at 0 K. 2,897 trials on interatomic potentials, ranked by the learned potential PET-MAD, proposed its forms. r²SCAN relaxed the best in a periodic bicrystal, whose boundaries are about 13 Å apart, and this is the lowest that ended soundly, or the simplest that ties with it. It was then set between two perfect crystals at r²SCAN's lattice, which were held at the offset of that bicrystal's grains, and r²SCAN relaxed the 20 Å between them again, in a slab with about 7 Å or more of each. At 1.19 guests per nm², a learned potential proposed the guest's sites, r²SCAN relaxed 7 of them, and the lowest sound one was taken. Each denser cell starts from that site in a smaller repeat, with no new search, so it needn't be the lowest form at its coverage, and whether it would form wasn't calculated. Every cell was relaxed as a bicrystal with guests at one of its two boundaries, whose grains could part and slide, and then between perfect crystals as the clean one was. The guests are an ordered array, and not a random one. The dilute guest had no moment over 0.1 μB, so no cell has spin.", "tests": "On 15 ordered grain boundaries in 11 conductors, 25 Å of each crystal in the slab changed the resistance by at most 0.5%. Relaxing a region about 10 Å thicker around each of those boundaries changed its resistance by at most 2%. As a second code, SIESTA with TBtrans repeated 200 of our smaller ordered boundaries in PBEsol, on the same structures and by the same formula. Of those, 95 had a guest, and 183 were drawn at random. It gave no result on 2 more. Our DFT code's whole resistance differed from SIESTA's by a median 1.3%, and by at most 20%. In seven null tests, in which the guest was the host's own atom in a shaken supercell, the resistance came within 1.5% of the clean boundary's, and our margin for a real change is twice that. Without the refined run, what the guests add in the main method moved by a median 0.2% of the clean boundary's resistance, and by at most 3%, in 51 cells of 19 cases. A null test at copper's coherent twin was then 3.6% off, so without that run the margin is 7% at a boundary that reflects under a tenth.", "lab_check": "We found no usable measurement of what a known amount of an impurity adds to a boundary's resistance. On elemental metals' clean boundaries this method missed its lab check, as in earlier studies, since real polycrystals resisted up to several times as much.", "the_dilute_site": {"about": "In r²SCAN, PBEsol and RPBE, on r²SCAN's structures, scaled to each method's lattice, at a fixed length and at 0 K. A negative energy favours the boundary over the guest's lowest site in the bulk. In 20 tests, twice the area moved such an energy by about 0.04 eV on average (3 to 6% of the mean size), and by 0.2 eV at most. The lab check above isn't of these energies.", "sort": "an added atom", "distance_from_the_boundary's_plane_A": 0.28, "segregation_energy_eV": {"r²SCAN": -0.55, "PBEsol": -0.53, "RPBE": -0.52}}, "by_coverage": [{"guests_per_nm2": 1.19, "guests'_spacing_along_their_rows_and_between_those_A": [9.4, 9.0], "doubts": ["Some of these results are doubtful; see the notes after them."], "results": {"r²SCAN": {"specific_resistance_fOhm_m2": 0.464, "conductance_per_fOhm_m2": 0.9069, "perfect_crystal's_ballistic_conductance_per_fOhm_m2": 1.57, "percent_of_channels_reflected": 42.1, "program's_estimate_of_the_k_sum's_error_in_the_conductance_percent": 0.8}, "PBEsol": {"specific_resistance_fOhm_m2": 0.465, "conductance_per_fOhm_m2": 0.9037, "perfect_crystal's_ballistic_conductance_per_fOhm_m2": 1.56, "percent_of_channels_reflected": 42.0, "program's_estimate_of_the_k_sum's_error_in_the_conductance_percent": 0.8}, "LAK": {"specific_resistance_fOhm_m2": 0.468, "conductance_per_fOhm_m2": 0.9039, "perfect_crystal's_ballistic_conductance_per_fOhm_m2": 1.57, "percent_of_channels_reflected": 42.3, "program's_estimate_of_the_k_sum's_error_in_the_conductance_percent": 0.8}}, "clean_boundary's_specific_resistance_fOhm_m2": {"r²SCAN": 0.396, "PBEsol": 0.398, "LAK": 0.398}, "added_resistance_fOhm_m2": {"r²SCAN": 0.068, "PBEsol": 0.067, "LAK": 0.071}, "added_as_percent_of_the_clean": {"r²SCAN": 17, "PBEsol": 17, "LAK": 18}, "agreement": "All 3 methods with a value have it raise the resistance, by 17% to 18%.", "in_r²SCAN": {"guest's_neighbours_within_1.25_times_its_shortest_bonds_A": {"Ru": [1.91, 1.91, 1.91, 2.04, 2.09]}, "widening_over_the_clean_boundary_A": 0.06, "grains'_slide_from_the_start_A": 0.09, "largest_change_in_a_distance_under_3.5_A_from_the_start_A": 0.14, "guest's_Bader_charge_e": -1.06}, "notes_on_the_results": {"doubts": ["In r²SCAN and PBEsol and LAK this cell or the clean one lacks the second, refined self-consistent run, so their difference is less sure."]}}, {"guests_per_nm2": 2.39, "guests'_spacing_along_their_rows_and_between_those_A": [5.0, 8.3], "doubts": ["Some of these results are doubtful; see the notes after them."], "results": {"r²SCAN": {"specific_resistance_fOhm_m2": 0.505, "conductance_per_fOhm_m2": 0.8751, "perfect_crystal's_ballistic_conductance_per_fOhm_m2": 1.57, "percent_of_channels_reflected": 44.2, "program's_estimate_of_the_k_sum's_error_in_the_conductance_percent": 0.7}, "PBEsol": {"specific_resistance_fOhm_m2": 0.506, "conductance_per_fOhm_m2": 0.8719, "perfect_crystal's_ballistic_conductance_per_fOhm_m2": 1.56, "percent_of_channels_reflected": 44.1, "program's_estimate_of_the_k_sum's_error_in_the_conductance_percent": 0.8}, "LAK": {"specific_resistance_fOhm_m2": 0.51, "conductance_per_fOhm_m2": 0.8722, "perfect_crystal's_ballistic_conductance_per_fOhm_m2": 1.57, "percent_of_channels_reflected": 44.5, "program's_estimate_of_the_k_sum's_error_in_the_conductance_percent": 0.7}}, "clean_boundary's_specific_resistance_fOhm_m2": {"r²SCAN": 0.396, "PBEsol": 0.398, "LAK": 0.398}, "added_resistance_fOhm_m2": {"r²SCAN": 0.109, "PBEsol": 0.108, "LAK": 0.112}, "added_as_percent_of_the_clean": {"r²SCAN": 27, "PBEsol": 27, "LAK": 28}, "agreement": "All 3 methods with a value have it raise the resistance, by 27% to 28%.", "in_r²SCAN": {"guest's_neighbours_within_1.25_times_its_shortest_bonds_A": {"Ru": [1.91, 1.92, 1.92, 2.04, 2.1]}, "widening_over_the_clean_boundary_A": 0.12, "grains'_slide_from_the_start_A": 0.18, "largest_change_in_a_distance_under_3.5_A_from_the_start_A": 0.19, "guest's_Bader_charge_e": -1.06}, "notes_on_the_results": {"doubts": ["In r²SCAN and PBEsol and LAK this cell or the clean one lacks the second, refined self-consistent run, so their difference is less sure."]}}, {"guests_per_nm2": 4.77, "guests'_spacing_along_their_rows_and_between_those_A": [4.7, 4.5], "doubts": ["Some of these results are doubtful; see the notes after them."], "results": {"r²SCAN": {"specific_resistance_fOhm_m2": 0.555, "conductance_per_fOhm_m2": 0.8394, "perfect_crystal's_ballistic_conductance_per_fOhm_m2": 1.57, "percent_of_channels_reflected": 46.6, "program's_estimate_of_the_k_sum's_error_in_the_conductance_percent": 0.7}, "PBEsol": {"specific_resistance_fOhm_m2": 0.559, "conductance_per_fOhm_m2": 0.8343, "perfect_crystal's_ballistic_conductance_per_fOhm_m2": 1.56, "percent_of_channels_reflected": 46.7, "program's_estimate_of_the_k_sum's_error_in_the_conductance_percent": 0.7}, "LAK": {"specific_resistance_fOhm_m2": 0.557, "conductance_per_fOhm_m2": 0.8386, "perfect_crystal's_ballistic_conductance_per_fOhm_m2": 1.57, "percent_of_channels_reflected": 46.7, "program's_estimate_of_the_k_sum's_error_in_the_conductance_percent": 0.7}}, "clean_boundary's_specific_resistance_fOhm_m2": {"r²SCAN": 0.396, "PBEsol": 0.398, "LAK": 0.398}, "added_resistance_fOhm_m2": {"r²SCAN": 0.159, "PBEsol": 0.162, "LAK": 0.159}, "added_as_percent_of_the_clean": {"r²SCAN": 40, "PBEsol": 41, "LAK": 40}, "agreement": "All 3 methods with a value have it raise the resistance, by 40% to 41%.", "in_r²SCAN": {"guest's_neighbours_within_1.25_times_its_shortest_bonds_A": {"Ru": [1.92, 1.92, 1.93, 1.99, 2.32]}, "widening_over_the_clean_boundary_A": 0.26, "grains'_slide_from_the_start_A": 0.38, "largest_change_in_a_distance_under_3.5_A_from_the_start_A": 0.33, "guest's_Bader_charge_e": -1.03}, "notes_on_the_results": {"doubts": ["From its start at the searched site the grains slid by 0.4 Å, and neighbours' distances changed by up to 0.3 Å. So the boundary has changed its form, and the added resistance includes that.", "In r²SCAN and PBEsol and LAK this cell or the clean one lacks the second, refined self-consistent run, so their difference is less sure."]}}], "the_boundary": {"about": "In r²SCAN, for the clean boundary in the periodic bicrystal. A bond joins atoms within 3.24 Å. An atom is disturbed if its neighbours lie, as a root mean square, over a tenth of the shortest bond from their places in either grain.", "lattice_constants_A": [2.704, 2.704, 4.262], "energy_J_m2": 0.995, "excess_volume_A3_per_A2": 0.05, "repeat's_area_A2": 20.9, "the_boundary's_plane_is": "no mirror or glide plane", "disturbed_atoms_per_nm2": 23.9, "net_bonds_missing_per_nm2": 0.0, "shortest_distances_A": {"bicrystal": {"Ru–Ru": 2.52}, "bulk": {"Ru–Ru": 2.64}}}, "structure_at_4.77_guests_per_nm2": {"guest's_place_among_the_atoms_between_counted_from_0": 16, "repeat_in_the_plane_A": [[4.6836, 0.0, 0.0], [-2.3418, 4.4716, 0.0]], "lower_crystal": {"fills_the_heights_below_A": 2.933, "vectors_A": [[4.6836, 0.0, 0.0], [-2.3418, 4.4716, 0.0], [-2.3418, 0.4088, 1.2888]], "atoms_A": [["Ru", 0.964, 1.918, 5.832], ["Ru", 2.525, -0.114, 6.477]]}, "atoms_between_A": [["Ru", 0.962, 1.101, 3.254], ["Ru", 0.182, 3.542, 3.899], ["Ru", 3.303, 1.511, 4.546], ["Ru", 2.526, 3.951, 5.188], ["Ru", 0.964, 1.92, 5.832], ["Ru", 0.18, 4.357, 6.477], ["Ru", 3.303, 2.326, 7.118], ["Ru", 0.19, 0.298, 7.756], ["Ru", 0.963, 2.742, 8.409], ["Ru", 2.523, 0.713, 9.073], ["Ru", -1.38, 3.162, 9.707], ["Ru", 0.167, 1.125, 10.321], ["Ru", 0.985, 3.538, 10.99], ["Ru", 2.518, 1.48, 11.629], ["Ru", -1.351, 3.967, 12.228], ["Ru", 0.106, 1.834, 12.849], ["N", 3.173, 2.588, 13.56], ["Ru", 1.059, 4.153, 13.793], ["Ru", 1.851, 1.662, 14.618], ["Ru", -1.311, 3.747, 15.168], ["Ru", -0.466, 1.283, 15.85], ["Ru", 1.035, 3.35, 16.457], ["Ru", 1.849, 0.935, 17.132], ["Ru", -1.282, 2.968, 17.737], ["Ru", 4.178, 0.518, 18.387], ["Ru", 1.057, 2.549, 19.05], ["Ru", 1.832, 0.101, 19.7], ["Ru", 3.398, 2.131, 20.331], ["Ru", 1.839, 4.165, 20.976], ["Ru", 1.056, 1.727, 21.619], ["Ru", -0.506, 3.758, 22.264], ["Ru", 3.4, 1.315, 22.91]], "upper_crystal": {"fills_the_heights_above_A": 23.233, "vectors_A": [[-4.6836, 0.0, 0.0], [2.3418, -4.4716, 0.0], [2.3418, -0.4088, 1.2888]], "atoms_A": [["Ru", 3.397, -1.932, 19.045], ["Ru", 1.836, 0.099, 19.689]]}}, "run_times": ["r²SCAN relaxation between two leads, in our DFT code, 4 runs (53 to 213 atoms): 9 to 37 s each on one H200.", "r²SCAN relaxation of a bicrystal and its third vector, in our DFT code, 4 runs (80 to 161 atoms): 14 to 23 s each on one H200.", "r²SCAN transmission in our DFT code (309 atoms): 601 s on one H100.", "PBEsol transmission in our DFT code (309 atoms): 532 s on one H100.", "LAK transmission in our DFT code (309 atoms): 804 s on one H100.", "r²SCAN transmission in our DFT code, 3 runs (77 to 155 atoms): 523 to 2,094 s each on 32 vCPUs (AMD EPYC, Intel Xeon).", "PBEsol transmission in our DFT code, 3 runs (77 to 155 atoms): 679 to 2,578 s each on 32 vCPUs (AMD EPYC, Intel Xeon).", "LAK transmission in our DFT code, 3 runs (77 to 155 atoms): 598 to 7,348 s each on 32 vCPUs (AMD EPYC, Intel Xeon).", "r²SCAN relaxation of a bicrystal and its third vector, in our DFT code, 2 runs (40 to 41 atoms): 37 to 163 s each on 16 vCPUs (AMD EPYC)."]}